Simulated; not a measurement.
{"formula": "C13H9Cl2N5OS2", "space_group": "P-1", "property": "relaxed structure and formation energy", "method": {"name": "r²SCAN+rVV10", "program": "dft", "known_error": "On molecular and organic crystals with hydrogen in our tests, none with a Hubbard U, it put 14 formation energies 0.1 eV per atom below their measured enthalpies, and made volumes 5% too small, on average. Its competing phases and elements may have used any of our builds. Put on one zero, their energies agreed within 0.13 meV per atom in nine of ten, but about one magnetic run in fifty ended in another state."}, "notes": ["The hull is built from a list of measured and predicted phases of these elements, in the same method. Most of those were relaxed by a learned potential and then loosely by DFT, which in a few left the potential's cell as it was.", "The formation energy leaves out zero-point energy, which matters with so much hydrogen.", "The cohesive energy is relative to free atoms, and not to free molecules.", "An organic compound can lie far above the hull and still keep, since its bonds change only over high barriers.", "The groups are judged by their atoms' distances, and leave out bonds to metals.", "A label such as C1 counts that element's sites, in the structure's order.", "The formation energy is relative to graphite, H₂ molecules, O₂ molecules, N₂ molecules, orthorhombic S₈ and Cl₂ molecules.", "Our list of phases has no other structure of this formula, so none was compared.", "In a crystal of molecules, the gap in r²SCAN+rVV10 was typically 35 to 45% narrower than by G₀W₀ in our tests."], "structure": {"cell": {"a": 7.01, "b": 11.388, "c": 11.369, "alpha": 115.74, "beta": 96.7, "gamma": 105.89}, "sites": [["C", "2i", -0.0155, 0.1364, 0.2183], ["C", "2i", 0.0886, 0.3832, 0.7227], ["C", "2i", 0.119, 0.3806, 0.8443], ["C", "2i", 0.1243, 0.0613, 0.2287], ["C", "2i", 0.144, 0.3291, 0.1669], ["C", "2i", 0.1863, 0.5018, 0.7143], ["C", "2i", 0.2527, 0.5004, 0.9596], ["C", "2i", 0.3015, 0.4866, 0.3671], ["C", "2i", 0.3205, 0.6202, 0.8312], ["C", "2i", 0.3584, 0.6219, 0.956], ["C", "2i", 0.3703, 0.9718, 0.2835], ["C", "2i", 0.4809, 0.7519, 0.2155], ["C", "2i", 0.4881, 0.2573, 0.9186], ["H", "2i", 0.0409, 0.2867, 0.8483], ["H", "2i", 0.1144, 0.8603, 0.7139], ["H", "2i", 0.1107, 0.9194, 0.8861], ["H", "2i", 0.0832, 0.2647, 0.0582], ["H", "2i", 0.1592, 0.5012, 0.6184], ["H", "2i", 0.2787, 0.4983, 0.0546], ["H", "2i", 0.323, 0.6963, 0.2083], ["H", "2i", 0.3994, 0.5857, 0.4536], ["H", "2i", 0.4207, 0.2935, 0.7505], ["O", "2i", 0.3385, 0.1743, 0.9202], ["N", "2i", 0.1005, 0.2788, 0.2515], ["N", "2i", 0.1268, 0.9517, 0.125], ["N", "2i", 0.2023, 0.3786, 0.3813], ["N", "2i", 0.266, 0.8997, 0.1551], ["N", "2i", 0.2701, 0.4617, 0.237], ["S", "2i", 0.2992, 0.1109, 0.3783], ["S", "2i", 0.4405, 0.0705, 0.6496], ["Cl", "2i", 0.0768, 0.7664, 0.4225], ["Cl", "2i", 0.4309, 0.7667, 0.816]], "relaxed_in": "r²SCAN+rVV10", "before_relaxation": {"source": "a measured one from the Crystallography Open Database", "space_group": "P-1", "cell": {"a": 7.308, "b": 11.53, "c": 11.586, "alpha": 114.78, "beta": 97.62, "gamma": 107.48}, "sites": [["C", "2i", 0.0014, 0.1349, 0.2199], ["C", "2i", 0.0982, 0.3896, 0.7259], ["C", "2i", 0.1322, 0.3833, 0.8419], ["C", "2i", 0.1333, 0.0596, 0.2284], ["C", "2i", 0.1564, 0.3277, 0.1701], ["C", "2i", 0.1873, 0.5108, 0.722], ["C", "2i", 0.2604, 0.5015, 0.9571], ["C", "2i", 0.3129, 0.4838, 0.3623], ["C", "2i", 0.3163, 0.6285, 0.8383], ["C", "2i", 0.3574, 0.6268, 0.9583], ["C", "2i", 0.3657, 0.9702, 0.2801], ["C", "2i", 0.4725, 0.755, 0.2143], ["C", "2i", 0.4936, 0.2523, 0.9152], ["H", "2i", 0.0697, 0.3006, 0.8427], ["H", "2i", 0.0772, 0.8635, 0.7187], ["H", "2i", 0.0911, 0.9147, 0.8694], ["H", "2i", 0.1036, 0.2765, 0.0778], ["H", "2i", 0.1612, 0.5134, 0.6426], ["H", "2i", 0.2831, 0.498, 0.0362], ["H", "2i", 0.3308, 0.7048, 0.1981], ["H", "2i", 0.3964, 0.5706, 0.4339], ["H", "2i", 0.4541, 0.291, 0.7579], ["O", "2i", 0.3462, 0.1675, 0.9135], ["N", "2i", 0.1183, 0.277, 0.2516], ["N", "2i", 0.1237, 0.9502, 0.1263], ["N", "2i", 0.221, 0.3771, 0.3786], ["N", "2i", 0.2589, 0.8973, 0.1557], ["N", "2i", 0.2786, 0.4596, 0.2362], ["S", "2i", 0.311, 0.11, 0.3738], ["S", "2i", 0.4487, 0.0697, 0.653], ["Cl", "2i", 0.0633, 0.7597, 0.4199], ["Cl", "2i", 0.4178, 0.7802, 0.8296]]}}, "values": {"formation_energy_eV_per_atom": 0.001, "energy_above_hull_meV_per_atom": 358, "cohesive_energy_eV_per_atom": 4.9, "band_gap_eV": 2.98, "gap_is_direct": false, "least_direct_gap_eV": 3.01, "density_g_per_cm3": 1.7, "volume_Å3_per_atom": 11.82, "magnetic_order": "none", "covalent_groups_of_non_metals_per_formula_unit": {"C13H9Cl2N5OS2": 1}, "dimensions_of_bonding": 0, "is_polar": false, "nearest_neighbours_Å": {"C–H": 1.08, "C–O": 1.21, "C–N": 1.3, "C–C": 1.38, "C–Cl": 1.73, "C–S": 1.73}, "neighbours": {"C1": "2 H at 1.09 Å (109° apart), 1 N at 1.45 Å and 1 C at 1.49 Å (N–C–C 111°)", "C2 and C9": "2 C at 1.39 to 1.40 Å (122° apart) and 1 Cl at 1.73 Å", "C3, C6 and C7": "1 H at 1.08 to 1.09 Å and 2 C at 1.38 to 1.40 Å (C–C–C 118 to 122°)", "C4": "1 N at 1.30 Å, 1 C at 1.49 Å (N–C–C 123°) and 1 S at 1.74 Å", "C5 and C8": "1 H at 1.08 Å and 2 N at 1.32 to 1.36 Å (N–C–N 110 to 115°)", "C10": "3 C (2 at 1.40 and 1 at 1.49 Å)", "C11": "1 N at 1.31 Å and 2 S at 1.73 Å", "C12": "2 H at 1.09 Å (108° apart), 1 C at 1.53 Å and 1 S at 1.80 Å (C–C–S 113°)", "C13": "1 O at 1.21 Å and 2 C at 1.49 and 1.53 Å", "H1, H2, H3, H4, H5, H6, H7, H8 and H9": "1 C at 1.08 to 1.09 Å", "O": "1 C at 1.21 Å", "N1": "2 C at 1.34 and 1.45 Å and 1 N at 1.35 Å", "N2, N3 and N4": "1 C at 1.30 to 1.32 Å and 1 N at 1.35 Å (C–N–N 102 to 114°)", "N5": "2 C at 1.32 and 1.36 Å (103° apart)", "S1 and S2": "2 C at 1.73 to 1.80 Å (87 to 97° apart)", "Cl1 and Cl2": "1 C at 1.73 Å"}, "lowest_mixture_of_other_formulas": [{"formula": "NH4Cl", "space_group": "P-43m", "share_of_atoms": 0.375, "formation_energy_eV_per_atom": -0.706, "structure_is_from": "the Materials Project"}, {"formula": "C", "share_of_atoms": 0.375}, {"formula": "C3H3O3N3", "space_group": "C2/c", "share_of_atoms": 0.125, "formation_energy_eV_per_atom": -0.711, "structure_is_from": "the Materials Project"}, {"formula": "N2", "space_group": "P4_2/mnm", "share_of_atoms": 0.062, "formation_energy_eV_per_atom": -0.047, "structure_is_from": "the Materials Project"}, {"formula": "S", "share_of_atoms": 0.062}], "energy_above_that_mixture_meV_per_atom": 358}, "measured": ["Measured at an unlisted temperature: a = 7.308 Å, b = 11.530 Å, c = 11.586 Å, α = 114.78°, β = 97.62° and γ = 107.48° (Acta Crystallographica E, 2007; COD 2214493). The relaxed volume is 6.2% smaller. In the measured cell, the relaxed fractional coordinates put every atom but H within 0.23 Å of its measured place, and every H within 0.30 Å. A measured place of H is often rough, above all where it was found with X-rays, which hardly see H and put it too near the atom that it is bonded to."], "notes_on_the_results": {"notes": ["DFT reaches this structure both by itself and after a learned potential has taken the relaxation's first steps. No distortion of lower symmetry was looked for, except any that an order of spins or orbitals brings, so the crystal may be unstable against one.", "Its volume ends 6% smaller than in the measured structure from which it began. The calculation leaves out thermal and zero-point expansion.", "The strongest bonds, judged by their lengths, form separate C₁₃H₉ON₅S₂Cl₂ groups, and the shortest contact between those is H–N at 2.29 Å. Between atoms other than H it is O–N at 3.06 Å.", "No moments survive from a start with parallel spins.", "The band gap is indirect, from the zone-boundary point k = (0, 0.5, 0) to the zone-boundary point k = (0.5, 0, 0). The least direct gap lies at the zone-boundary point k = (0.5, 0, 0). Here k is in the reciprocal axes of the conventional cell."]}, "run_times": {"relaxation_and_ground_state": ["The learned potential PET-MAD, first guess at the structure, which DFT may not use (64 atoms): 40 s on 4 vCPUs (AMD EPYC).", "r²SCAN+rVV10 single point, 2 runs (64 atoms, 12 k-points, spin-polarised): 26 to 40 s each on 16 vCPUs (Intel Xeon).", "r²SCAN+rVV10 relaxation, 4 runs (64 atoms): from 24 s (12 k-points, 5 steps) to 76 s (12 k-points, 16 steps) on 16 vCPUs (Intel Xeon), summing to 3.8 min.", "r²SCAN+rVV10 single point with band energies, 2 runs (64 atoms, 12 k-points): 34 s (bands at 53 k-points) and 83 s (bands at 96 k-points) on 16 vCPUs (Intel Xeon).", "Together these used 1.9 vCPU-hours."]}}